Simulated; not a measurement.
{"formula": "Ca4P6O19", "space_group": "P-1", "property": "point defect", "of": {"defect": "Ca vacancy", "site": ["Ca", "2i", 0.1878, 0.0094, 0.6348]}, "method": {"name": "HSE06 supercell at one k-point, with the atoms held where r²SCAN left them after a search in PBEsol, and corrected for its size", "program": "VASP 6.6.1, with our DFT code for the band gap and the permittivities, and pydefect 0.10.1 for the correction", "known_error": "This sort of defect wasn't checked systematically, but donors' levels deeper than 0.1 eV were 0.3 eV from measured ones on average, and anion vacancies' 0.5 eV; it binds localised holes less deeply than our study in r²SCAN, by up to 2 eV in the widest gaps."}, "notes": ["The remaining notes are on the crystal's structure and ground state.", "The gap in r²SCAN is typically 20 to 30% too narrow, by our tests."], "caution": "Some of these results are doubtful; see the notes after them.", "values": {"host_band_gap_eV": 7.43, "stable_charges": [0, -1, -2], "further_charges_may_be_stable": true, "transition_levels": [{"charges": "0/-1", "above_valence_band_eV": 1.5, "below_conduction_band_eV": 5.93}, {"charges": "-1/-2", "above_valence_band_eV": 1.61, "below_conduction_band_eV": 5.82}]}, "structure": {"cell": {"a": 6.872, "b": 9.173, "c": 12.82, "alpha": 109.59, "beta": 99.91, "gamma": 91.63}, "sites": [["Ca", "2i", 0.0264, 0.1837, 0.1478], ["Ca", "2i", 0.0986, 0.6484, 0.3338], ["Ca", "2i", 0.1878, 0.0094, 0.6348], ["Ca", "2i", 0.3537, 0.8716, 0.1223], ["P", "2i", 0.125, 0.1875, 0.88], ["P", "2i", 0.2049, 0.6307, 0.6212], ["P", "2i", 0.2728, 0.0526, 0.3754], ["P", "2i", 0.2857, 0.4621, 0.0923], ["P", "2i", 0.3733, 0.3314, 0.5833], ["P", "2i", 0.465, 0.759, 0.8496], ["O", "2i", 0.0023, 0.1172, 0.9436], ["O", "2i", 0.0061, 0.7753, 0.2126], ["O", "2i", 0.0496, 0.5941, 0.6795], ["O", "2i", 0.1113, 0.0958, 0.2973], ["O", "2i", 0.1286, 0.4324, 0.1523], ["O", "2i", 0.1601, 0.7245, 0.5462], ["O", "2i", 0.1792, 0.9681, 0.4417], ["O", "2i", 0.2197, 0.2677, 0.6307], ["O", "2i", 0.2404, 0.35, 0.9652], ["O", "2i", 0.2891, 0.0892, 0.8369], ["O", "2i", 0.2887, 0.477, 0.5504], ["O", "2i", 0.3066, 0.8138, 0.9163], ["O", "2i", 0.3355, 0.6204, 0.0943], ["O", "2i", 0.3502, 0.1336, 0.1202], ["O", "2i", 0.3892, 0.2156, 0.4635], ["O", "2i", 0.3902, 0.7255, 0.7181], ["O", "2i", 0.4241, 0.6185, 0.3492], ["O", "2i", 0.4378, 0.9725, 0.3201], ["O", "2i", 0.4901, 0.4047, 0.1422]], "relaxed_in": "r²SCAN", "starting_structure": "a calculated one from the Materials Project"}, "ground_state": {"method": "r²SCAN", "program": "our DFT code", "energy_above_hull_meV_per_atom": 1, "magnetic_order": "none"}, "notes_on_the_results": {"notes": ["Charges from +2 to −2 were calculated, in a supercell of 116 atoms whose images lie 11.3 Å apart. There, at one mean-value k-point, away from Γ, VASP relaxed 59 defect structures with PBEsol, and then, with r²SCAN, the best at each charge that the defect held. A relaxation stops, often at its first step in the second functional, once it is predicted to gain under 4 meV more in the first or 8 meV in the second, and that gain is counted. One that runs out of steps may have up to 50 meV left. The size correction (after Kumagai and Oba) uses a static permittivity of 6.1 to 10.7 by axis. Of three sites it is on the one that is lowest at a charge of −2, by 0.28 and 0.94 eV in PBEsol. Its other charges were started only there, and on another site its levels may differ. Of the four sites that Ca has, only three were calculated.", "VASP then ran HSE06 on three of the defect's structures and on the perfect cell, with the atoms held. Those are the states that were stable in r²SCAN or might become so, and the hybrid hasn't tested any other charge. The valence-band top is the perfect cell's highest level, moved by r²SCAN's step from its k-point to the true top, and the gap of 7.4 eV is HSE06's by our DFT code.", "As the Fermi level rises through the gap, the defect's charge goes from 0 to −1, then −2. (0/−1) lies 1.50 eV above the valence-band top and 5.93 eV below the conduction-band bottom. (−1/−2) lies 1.61 eV above the valence-band top and 5.82 eV below the conduction-band bottom. No positive state was found to be stable in the gap.", "Counting from the valence-band top, the study from r²SCAN's energies, in the same gap, has (0/−1) unsettled at 0.47 eV; (−1/−2) at 2.54 eV. That study's energy at a charge of −1 isn't plain r²SCAN's, whose self-interaction tends to spread a carrier. The trapped hole's energy is taken from its orbital, as calculated in the same structure without that carrier.", "At a charge of −2, its 8 nearest O (at first 2.37 to 2.82 Å away) move by 0.1 to 0.3 Å outwards. At a charge of −1, with one unpaired electron and 91% of the atoms' spin on two O, its 8 nearest O (at first 2.37 to 2.82 Å away) move by up to 0.3 Å outwards. At a charge of 0, its 8 nearest O (at first 2.37 to 2.82 Å away) move by up to 0.5 Å outwards and 0.4 Å inwards, and two O have formed a bond of 1.51 Å.", "At a charge of 0, HSE06 leaves a force of 1.0 eV/Å, net of any in the perfect cell, on an atom, so that state might gain up to some tenths of an eV by relaxing. With self-interaction taken out, the study in r²SCAN traps a hole 2.54 eV from the valence-band top, at a charge of −1. Methods can differ by half an eV or more on such a carrier, even on one structure.", "At a charge of +2 and 0 at least one starting structure didn't settle, or rearranged the whole cell, and is left out. At a charge of 0 or above, the vacancy's holes can bond the anions around it in many ways. So further starting structures brought those anions together, or moved one towards the empty site. The most promising new structures, if any, were also relaxed in r²SCAN, and count where it finds them clearly lower. A still lower one isn't ruled out. At a charge of +1, r²SCAN's own state would be stable. It is left out, since this method can't put a further hole's energy on the same footing as the trapped first one's, so the defect may well turn positive.", "The charge −1 is stable by only 0.06 eV, which is within this method's error, so it may not be stable at all. HSE06 often makes so wide a gap too narrow, by a few tenths of an eV or, in the widest, by over 2 eV, so levels may lie further from one edge or both than is given, and one just inside the true gap may be missed."]}, "run_times": {"this_property": ["Our DFT code, r²SCAN single point (58 atoms, 18 k-points): 13 s on 16 vCPUs (AMD EPYC).", "Our DFT code, HSE06 single point with band energies (58 atoms, 12 k-points, bands at 1 k-point): 4.4 min on 32 vCPUs (AMD EPYC).", "Our DFT code, r²SCAN single point with band energies (58 atoms, 36 k-points, bands at 4 k-points): 26 s on 16 vCPUs (AMD EPYC).", "Our DFT code, r²SCAN DFPT Γ-point phonons, permittivity and Born charges with their ground state (58 atoms, 18 k-points, further k-points of its own for the field's response): 5.6 min on 16 vCPUs (AMD EPYC).", "pydefect, finite-size charge corrections, 51 runs: 2 to 4 s each on 4 vCPUs (AMD EPYC), summing to 2.4 min.", "Its runs, timed or not, include those on the perfect crystal, and the semilocal search for the defect's structures."]}}